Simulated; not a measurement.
{"formula": "La3Ni2Ga4", "space_group": "C2/m", "property": "relaxed structure and formation energy", "method": {"name": "r²SCAN", "program": "dft", "known_error": "On alloys and other crystals with few anions or none in our tests, it missed measured formation enthalpies by 0.05 eV per atom and volumes by 1.5% on average. Its competing phases and elements may have used any of our builds. Put on one zero, their energies agreed within 0.13 meV per atom in nine of ten, but about one magnetic run in fifty ended in another state."}, "notes": ["DFT took every step of the relaxation. No distortion of lower symmetry was looked for, except any that an order of spins or orbitals brings, so the crystal may be unstable against one.", "The hull is built from a list of measured and predicted phases of these elements, in the same method. Most of those were relaxed by a learned potential and then loosely by DFT, which in a few left the potential's cell as it was.", "In our tests the cohesive energies of 22 transition metals missed by 0.4 eV per atom on average, and a compound carries its elements' errors in proportion.", "The states at the Fermi level are averaged over about 0.1 eV.", "A label such as La1 counts that element's sites, in the structure's order.", "The formation energy is relative to double hcp La, ferromagnetic fcc Ni and α-Ga."], "caution": "Some of these results are doubtful; see the notes after them.", "values": {"formation_energy_eV_per_atom": -0.597, "energy_above_hull_meV_per_atom": 86, "cohesive_energy_eV_per_atom": 4.2, "band_gap_eV": 0.0, "states_at_fermi_level_per_eV_per_atom": 0.67, "unenhanced_sommerfeld_coefficient_mJ_per_K2_per_mol_of_atoms": 1.57, "density_g_per_cm3": 6.89, "volume_Å3_per_atom": 21.78, "magnetic_order": "none", "dimensions_of_bonding": 3, "is_polar": false, "nearest_neighbours_Å": {"Ni–Ga": 2.39, "La–Ni": 3.13, "La–Ga": 3.17}, "neighbours": {"La1": "8 Ga (4 at 3.23, 2 at 3.28 and 2 at 3.38 Å) and 4 La at 3.84 Å", "La2": "4 Ni (1 at 3.13, 2 at 3.20 and 1 at 3.33 Å), 8 Ga at 3.17 to 3.35 Å and 3 La (1 at 3.41 and 2 at 3.84 Å)", "Ni": "4 Ga (2 at 2.39, 1 at 2.42 and 1 at 2.45 Å), 4 La (1 at 3.13, 2 at 3.20 and 1 at 3.33 Å) and 2 Ni at 3.17 Å", "Ga1": "3 Ni (2 at 2.39 and 1 at 2.42 Å) and 6 La at 3.23 to 3.35 Å", "Ga2": "1 Ni at 2.45 Å, 2 Ga at 2.72 Å and 6 La (3 at 3.17, 2 at 3.23 and 1 at 3.38 Å)"}, "lowest_mixture_of_other_formulas": [{"formula": "LaNiGa", "space_group": "P2_1/c", "share_of_atoms": 0.667, "formation_energy_eV_per_atom": -0.615, "structure_is_from": "the Materials Project"}, {"formula": "LaGa2", "space_group": "P6/mmm", "share_of_atoms": 0.333, "formation_energy_eV_per_atom": -0.819, "structure_is_from": "the Materials Project"}], "energy_above_that_mixture_meV_per_atom": 86, "lower_form_from_a_second_start": {"space_group": "C2/m", "cell": {"a": 10.803, "b": 4.303, "c": 8.847, "beta": 108.25}, "sites": [["La", "2a", 0, 0, 0], ["La", "4i", 0.4044, 0, 0.311], ["Ni", "4i", 0.3297, 0, 0.6868], ["Ga", "4i", 0.151, 0, 0.4282], ["Ga", "4i", 0.2714, 0, 0.9255]]}}, "structure": {"cell": {"a": 11.256, "b": 4.343, "c": 8.345, "beta": 106.06}, "sites": [["La", "2a", 0, 0, 0], ["La", "4i", 0.3908, 0, 0.3119], ["Ni", "4i", 0.3055, 0, 0.6386], ["Ga", "4i", 0.1204, 0, 0.4057], ["Ga", "4i", 0.2784, 0, 0.9194]], "relaxed_in": "r²SCAN", "before_relaxation": {"source": "a calculated one from the Alexandria database", "space_group": "C2/m", "cell": {"a": 10.819, "b": 4.476, "c": 8.306, "beta": 102.15}, "sites": [["La", "2a", 0, 0, 0], ["La", "4i", 0.3902, 0, 0.3038], ["Ni", "4i", 0.3077, 0, 0.6289], ["Ga", "4i", 0.1129, 0, 0.4104], ["Ga", "4i", 0.281, 0, 0.9141]]}}, "notes_on_the_results": {"notes": ["Started from a learned potential's guess instead, DFT relaxes the crystal into another form, with space group C2/m and 21.70 Å³ per atom, which is 7 meV per atom lower.", "Neighbours in that form: La1 has 8 Ga (4 at 3.18, 2 at 3.20 and 2 at 3.63 Å), 4 Ni at 3.54 Å and 4 La at 3.88 Å. La2 has 4 Ni (1 at 2.87, 2 at 3.33 and 1 at 3.66 Å), 8 Ga at 3.18 to 3.34 Å and 3 La (1 at 3.34 and 2 at 3.88 Å). Ni has 4 Ga (1 at 2.39, 2 at 2.42 and 1 at 2.49 Å) and 5 La (1 at 2.87, 2 at 3.33 and 2 at 3.54 Å). Ga1 has 3 Ni (2 at 2.42 and 1 at 2.49 Å), 2 Ga at 3.02 Å and 6 La at 3.22 to 3.63 Å. Ga2 has 1 Ni at 2.39 Å, 2 Ga at 2.64 Å and 6 La (4 at 3.18, 1 at 3.20 and 1 at 3.26 Å). The shortest Ni–Ni distance is 3.87 Å.", "The other values and the later notes are of the crystal, and not of that form.", "Another structure of this formula, one from Alexandria in space group C2/m too but with its atoms arranged differently, lies 21 meV per atom below the crystal. That structure has a formation energy of −0.618 eV per atom and 21.5 Å³ per atom, and is listed with 9 atoms in its primitive cell. On its own mesh of k-points, that structure's gap is zero in r²SCAN.", "No lower state came from starting with parallel or opposed spins."]}, "run_times": {"relaxation_and_ground_state": ["The learned potential PET-OMat, first guess at the structure, which DFT may not use (9 atoms): 9 s on 4 vCPUs (Intel Xeon).", "r²SCAN single point, 7 runs (9 atoms): from 10 s (180 k-points, light settings) to 39 s (50 k-points, spin-polarised) on 4 vCPUs (Intel Xeon), summing to 2.1 min.", "r²SCAN single point, 18 runs: from 10 s (9 atoms, 192 k-points, spin-polarised, light settings) to 43 s (18 atoms, 90 k-points, spin-polarised, light settings) on 16 vCPUs, summing to 5.8 min.", "r²SCAN relaxation, 5 runs (9 atoms): from 13 s (100 k-points, 7 steps) to 63 s (200 k-points, spin-polarised, 11 steps) on 16 vCPUs (Intel Xeon), summing to 2.6 min.", "r²SCAN single point with band energies (9 atoms, 240 k-points, bands at 346 k-points): 28 s on 16 vCPUs (Intel Xeon).", "Together these used 2.5 vCPU-hours."]}}